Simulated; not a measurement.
{"step": "Ru(cymene)(chd)* + O* → Ru(cymene)* + cyclo[CH(O)CH2CH2CHCHCH]*", "covered_by": "O*, 10 in the cell, or 5.9 a nm²", "abbreviations": {"cymene": "p-cymene, C10H14", "chd": "1,3-cyclohexadiene, C6H8"}, "face": "Ru(10-15)", "about": "Part of a network of reactions for the thermal atomic layer deposition of Ru on itself. The slab was cut from the crystal at rev-vdW-DF2's lattice (a = 2.711, c = 4.276 Å), and is 7.2 Å thick, with its lowest 50% of atoms held. It has narrow (0001) terraces, between steps of both close-packed sorts. In rev-vdW-DF2's tests of this slab with Cl, CO and an adatom, a finer k-mesh than the energies' moved an energy of adsorption by up to 0.01 eV (0.6%), a wider cell (where the site was the same) by 0.01 eV (0.6%), and more held layers by 0.13 eV (7.0%), where the percentages are of those energies' mean size.", "method": "Plane-wave PAW DFT in our DFT code. rev-vdW-DF2 made the structures and vibrations, from starts that learned potentials proposed, and r²SCAN+rVV10, optB88-vdW and RPBE are single points on those structures. optB88-vdW is close kin to rev-vdW-DF2, so their agreement shows little. RPBE has no dispersion, so it binds large fragments too weakly, to the slab and to each other. A star marks what is adsorbed. Energies are electronic, with no zero-point energy unless they say so. PET-MAD ran with D3 dispersion. The slab is Ru100, with its lowest 50 atoms held, in a cell of 1.69 nm² by 27.5 Å, with a dipole correction. Its k-mesh is 2×2 shifted for structures and 2×2 shifted for energies, which are extrapolated from a Gaussian smearing of 0.2 eV. Each energy had a search for lower electronic states. rev-vdW-DF2's also tested for a magnet, and the other methods have spin only where it found one. In a bond or a structure the slab's atoms are marked (s) and the layer's (l), and z is from the slab's highest atom under the layer alone. Atoms count as bonded within 1.22 times the sum of their covalent radii plus 0.1 Å, and hollows of different stacking aren't told apart. Wavenumbers are with the slab held still, so by the reduced mass the stretch of a bond to one of its atoms is too low, by up to about half where that atom is much the lighter. The layer is held still too, so the stretch of a heavy atom's bond to one of its light atoms can be several times too low. The layer's copies are spectators, and whatever the equation names is added to them. Every structure has that same count, which stay whole on the slab but are arranged anew, and its energy is taken against the layer alone, as its own search arranged it, which needn't be the lowest way. What is added can squeeze the spectators into the rest of a small cell, which can cost more than on a wide face at this coverage. Only a metal atom that is added, bare or in a complex, may bond to spectators, and not if one of its ligands is their like. Any other bond to one counts as another species, and so as another step. Whether such a layer would form, or last at a process's temperature, isn't tested here. Each reactant and product is at its lowest found, in a cell of its own with the whole layer. But Ru(cymene)(chd)* was sought by landing the free molecule, so a lower form may lie behind a barrier. A path may pass through such a form, and the values still count from the given one.", "the_layer_alone_in_rev-vdW-DF2": {"copies_by_their_bonds": {"O to 3 Ru": 8, "O to 2 Ru": 2}}, "search": "The learned potential PET-MAD began 32 scans, tried tops in 112 further arrangements of the spectators, and refined the lowest. Another search began from a low pose of Ru(cymene)(chd)* that DFT had relaxed. DFT tried only the lowest few paths, and a lower one may exist. Moves between sites, of the spectators too, are taken to be faster than the step.", "known_errors": ["Against 15 barriers of small molecules on Ru, Rh, Ir and NiAl, derived from measurements (three are those of functionals that match molecular beams, one of them RPBE), the mean absolute error was 0.41 eV (46% of the mean size) in rev-vdW-DF2, 0.50 (55%) in r²SCAN+rVV10, 0.35 (39%) in optB88-vdW and 0.16 (18%) in RPBE. On average rev-vdW-DF2 put the 7 from the gas 0.56 eV (77%) too low, the 5 splittings on the surface 0.29 eV (31%) too low and the 3 recombinations 0.28 eV (22%) too high. In rev-vdW-DF2, 29 differences between them of over 0.2 eV (0.87 on average) were 58% off, and 86% had the right sign. So rev-vdW-DF2 missed our pass mark (0.2 eV and 25%, with differences under 50% off and 85% right in sign). RPBE met it. Trends between faces are barely tested. No measured case had a halogen, a precursor or a large ligand, or was on Mo or a silicide.", "In all 26 whole reactions that were checked against tabulated enthalpies (of metal halides, carbonyls and RuO₄), all four methods put the way from the gaseous precursor to the film too far uphill, by a mean 1.6 to 1.9 eV a molecule (47% to 57% of the mean size). Their spread doesn't show this error, and how it's shared among the steps is unknown.", "That check is of clean faces. Among spectators only two values were checked, water's binding among O on Ru and CO's barrier to burning among O on Rh (with 0.44 of a layer, against the measured 0.5), and the mean absolute error was 0.18 eV (20% of the mean size) in rev-vdW-DF2, 0.33 (37%) in r²SCAN+rVV10, 0.18 (21%) in optB88-vdW and 0.27 (30%) in RPBE. These are too few for a pass.", "A lower arrangement may exist. A fragment that is no step's reactant has seldom had such a start.", "Of 161 random states and tops on covered faces, a search twice as long from another seed found one lower by over 0.1 eV for 29 (18%), by 1.12 eV at most, and only a higher one for 25. It found one for 1 of the 2 that had none.", "In 14 random cases with no spin in the narrower cells, VASP's r²SCAN+rVV10 gave the saddles' heights over their two ends within 0.008 eV of this program's on average (1.0% of their mean size), and 0.04 eV at worst."], "outcome": "The top is a saddle that was converged on DFT's forces, with a negative curvature along its mode. DFT relaxations from its two sides gave the structures before and after it. Those could stop at 0.05 eV/Å, so either may be a shelf and no true minimum. The Ru–C distance is already 2.59 Å in the minimum before this saddle, which is past what counts as a bond. ", "top_above_the_reactants_eV": {"covered": {"r²SCAN+rVV10": 2.64, "optB88-vdW": 1.82, "RPBE": 0.84}}, "rates": {"about": "By transition-state theory, at kT/h over the highest in free energy of the top and the two sides, with no tunnelling, diffusion or count of equivalent paths. Where two fragments meet, a constant is per site, and is to be multiplied by both coverages. The adsorbate's atoms vibrate harmonically on a rigid slab, with imaginary modes and those under 50 cm⁻¹ raised to that, which understates the entropy of what is loosely bound. They leave out the layer's own vibrations and the entropy of its arrangements. The products apart have no energy here, so no rise to them is counted.", "°C": [200, 300, 400], "forward": {"rev-vdW-DF2_zero_point_change_to_the_top_eV": -0.01, "rev-vdW-DF2_prefactor_over_the_top_at_300_°C_per_s": "6.0e+14", "log10_rate_constant_per_s": {"rev-vdW-DF2": [-8.6, -4.4, -1.5], "r²SCAN+rVV10": [-13.3, -8.4, -4.9], "optB88-vdW": [-4.6, -1.2, 1.3], "RPBE": [5.9, 7.5, 8.6], "range": [19.2, 15.9, 13.5], "range_without_RPBE": [8.7, 7.2, 6.2]}}}, "in_rev-vdW-DF2": {"apart": {"Ru(cymene)(chd)*": "Ru to 5 Ru; C to 1 Ru (×8); C to 2 Ru", "O*": "O to 3 Ru"}, "along_the_path": {"before": {"eV_against_the_top_on_the_structures_mesh": -0.71, "parting_Ru1–C28_Å": 2.59, "forming_C38–O40_Å": 2.81, "bonded": "Ru to 5 Ru; C to 1 Ru (×4); O to 3 Ru"}, "top": {"eV_against_the_top_on_the_structures_mesh": 0.0, "parting_Ru1–C28_Å": 2.74, "forming_C38–O40_Å": 1.99, "bonded": "Ru to 5 Ru; C to 1 Ru (×3); O to 2 Ru"}, "after": {"eV_against_the_top_on_the_structures_mesh": -1.14, "parting_Ru1–C28_Å": 3.57, "forming_C38–O40_Å": 1.46, "bonded": "Ru to 5 Ru; C to 1 Ru (×2); C to 2 Ru; O to 2 Ru"}}, "at_the_top": {"bonds_to_the_slab_Å": {"Ru1–Ru(s)": [2.55, 2.55, 2.58, 2.71, 2.77], "C26–Ru(s)": [2.22], "C28–Ru(s)": [2.17], "O40–Ru(s)": [1.89, 2.08]}, "own_bonds_Å": {"C2–C6": 1.5, "Ru1–C7": 2.42, "C6–C7": 1.42, "Ru1–C9": 2.4, "C7–C9": 1.42, "C9–C11": 1.42, "C11–C12": 1.51, "C12–C14": 1.53, "C12–C18": 1.54, "C11–C22": 1.4, "C6–C24": 1.4, "C22–C24": 1.4, "C26–C28": 1.48, "Ru1–H29": 1.92, "C28–H29": 1.17, "C28–C30": 1.48, "C30–C32": 1.53, "C32–C35": 1.54, "C26–C38": 1.43, "C35–C38": 1.49}, "bader_charge_e": -0.48, "bader_charges_e": {"Ru1": 0.18, "C2": 0.04, "C6": 0.01, "C7": -0.1, "C9": -0.11, "C11": -0.01, "C12": 0.07, "C14": 0.03, "C18": 0.03, "C22": -0.03, "C24": -0.03, "C26": -0.13, "C28": -0.14, "C30": -0.13, "C32": 0.04, "C35": 0.04, "C38": 0.1, "O40": -0.77}, "work_function_eV": {"the_layer_alone": 5.87, "with_it": 4.56}, "wavenumbers_cm-1": "425i 26 42 46 73 81 92 100 106 111 126 128 151 157 183 191 195 202 208 245 249 270 281 300 341 346 350 386 411 413 431 484 496 517 529 550 557 619 681 703 720 781 789 800 804 820 832 846 858 874 898 908 919 941 943 952 963 977 1002 1004 1018 1042 1069 1070 1093 1116 1132 1146 1162 1164 1184 1191 1202 1208 1234 1274 1287 1304 1307 1312 1340 1347 1351 1363 1365 1369 1381 1403 1422 1426 1430 1431 1438 1450 1454 1471 1533 1559 2137 2830 2893 2911 2932 2936 2937 2957 2964 2977 2988 3002 3004 3008 3013 3024 3043 3044 3058 3059 3070 3085", "to_the_nearest_spectators_Å": ["H13–O(l) 2.30", "H33–O(l) 2.44", "H31–O(l) 2.51"]}}, "notes": ["Some of the clean face's values are from a cell of another width.", "The clean face's top is no saddle."], "doubts": ["Some of these results are doubtful; see the notes after them."], "notes_on_the_results": {"doubts": ["Ru(cymene)(chd)* has a ring that lies on the surface, and holds its Ru by only one carbon, so it's well on the way to splitting.", "In rev-vdW-DF2 1 of 9 starts of Ru(cymene)(chd)* didn't stay as they were. The lowest of those became Ru(chd)* + cymene*, 0.35 eV above the given state, which may be short-lived.", "On PET-MAD 12 of 56 starts of Ru(cymene)(chd)* broke up, so it may split where it reaches the slab, as most of those starts put it in a ready hole in the layer. Its state is only the lowest that stayed whole.", "Ru(cymene)(chd)* on the clean face has a ring that lies on the slab, and holds its Ru by only one carbon, so it's well on the way to splitting."]}, "run_times": ["a search for a fragment's layers with the learned potential PET-MAD (140 atoms): 4,876 s on 16 vCPUs (AMD EPYC).", "anneals by molecular dynamics, and relaxations with a learned potential, and not DFT (110 atoms): 48 s on one shared H100.", "relaxations with a learned potential, and not DFT (110 atoms): 1 s on one shared H100.", "rev-vdW-DF2 relaxation of a slab in our DFT code, 5 runs (110 atoms): 116 to 271 s each on 16 vCPUs (AMD EPYC).", "rev-vdW-DF2 single point on a slab in our DFT code, with a search for lower electronic states, 4 runs (110 to 150 atoms): 84 to 2,465 s each on 16 vCPUs (AMD EPYC, Intel Xeon).", "a search for a fragment's poses with the learned potential PET-MAD (139 atoms): 2,611 s on 16 vCPUs (AMD EPYC).", "a search for a step's saddles with the learned potential PET-MAD, 3 runs (140 to 150 atoms): 4,678 to 11,040 s each on 16 vCPUs (AMD EPYC, Intel Xeon).", "a search for a fragment's poses among spectators with the learned potential PET-MAD (149 atoms): 2,792 s on 16 vCPUs (AMD EPYC).", "rev-vdW-DF2 search for a saddle and its ends in our DFT code, with the learned potential PET-MAD choosing the steps, 4 runs (150 atoms): 639 to 13,283 s each on 16 vCPUs (AMD EPYC, Intel Xeon).", "r²SCAN+rVV10 single point on a slab in our DFT code, with a search for lower electronic states, 2 runs (110 to 150 atoms): 303 to 567 s each on 16 vCPUs (AMD EPYC, Intel Xeon).", "optB88-vdW single point on a slab in our DFT code, with a search for lower electronic states, 2 runs (110 to 150 atoms): 206 to 210 s each on 16 vCPUs (Intel Xeon).", "RPBE single point on a slab in our DFT code, with a search for lower electronic states, 2 runs (110 to 150 atoms): 148 to 164 s each on 16 vCPUs (Intel Xeon).", "rev-vdW-DF2 relaxation of a held top in our DFT code, with the learned potential PET-MAD choosing the steps (150 atoms): 313 s on 16 vCPUs (AMD EPYC).", "rev-vdW-DF2 force constants of an adsorbate by finite differences in our DFT code, 7 runs (150 atoms): 1,379 to 6,506 s each on 16 vCPUs (AMD EPYC, Intel Xeon)."]}